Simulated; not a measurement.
{"formula": "Sr3CuFe2O9", "space_group": "P-3m1", "property": "relaxed structure and formation energy", "method": {"name": "r²SCAN+U (U = 3 eV on Cu and 2.5 eV on Fe)", "program": "dft", "known_error": "On oxides, oxysalts and halides of mono- and divalent Cu in our tests, each left out of the fit of its elements' energies, it missed measured formation enthalpies by 0.02 eV per atom on average. Its competing phases and elements may have used any of our builds. Put on one zero, their energies agreed within 0.13 meV per atom in nine of ten, but about one magnetic run in fifty ended in another state."}, "notes": ["A learned potential took the relaxation's first steps, and DFT finished it. No distortion of lower symmetry was looked for, except any that an order of spins or orbitals brings, so the crystal may be unstable against one.", "The hull is built from a list of measured and predicted phases of these elements, in the same method. Most of those were relaxed by a learned potential and then loosely by DFT, which in a few left the potential's cell as it was.", "The energies of the metals with a U, and of O₂, F₂ and Cl₂, each have a shift that is fitted to measured formation enthalpies.", "The states at the Fermi level are averaged over about 0.1 eV.", "A label such as Sr1 counts that element's sites, in the structure's order.", "The formation energy is relative to fcc Sr (ferromagnetic in r²SCAN, unlike the real metal; the moments lower that metal by about 8 meV per Sr atom), Cu's fitted energy, Fe's fitted energy and O₂'s fitted energy.", "Our list of phases has no other structure of this formula, so none was compared.", "r²SCAN+U can choose the wrong magnetic order, or give one to a crystal that really has none."], "caution": "Some of these results are doubtful; see the notes after them.", "structure": {"cell": {"a": 5.442, "c": 6.677}, "sites": [["Sr", "1a", 0, 0, 0], ["Sr", "2d", "1/3", "2/3", 0.336], ["Cu", "1b", 0, 0, 0.5], ["Fe", "2d", "1/3", "2/3", 0.8298], ["O", "3e", 0.5, 0, 0], ["O", "6i", 0.1707, 0.8293, 0.6735]], "relaxed_in": "r²SCAN+U (U = 3 eV on Cu and 2.5 eV on Fe)", "before_relaxation": {"source": "a calculated one from the Alexandria database", "space_group": "P-3m1", "cell": {"a": 5.529, "c": 6.765}, "sites": [["Sr", "1a", 0, 0, 0], ["Sr", "2d", "1/3", "2/3", 0.3377], ["Cu", "1b", 0, 0, 0.5], ["Fe", "2d", "1/3", "2/3", 0.832], ["O", "3e", 0.5, 0, 0], ["O", "6i", 0.1668, 0.8332, 0.6682]]}}, "values": {"formation_energy_eV_per_atom": -1.991, "energy_above_hull_meV_per_atom": 57, "band_gap_eV": 0.0, "states_at_fermi_level_per_eV_per_atom": 0.34, "unenhanced_sommerfeld_coefficient_mJ_per_K2_per_mol_of_atoms": 0.81, "density_g_per_cm3": 5.64, "volume_Å3_per_atom": 11.42, "magnetic_order": "ferrimagnetic", "kind_of_order_is_decided_in_this_method": true, "net_moment_μB_per_formula_unit": 6.09, "dimensions_of_bonding": 3, "is_polar": false, "nearest_neighbours_Å": {"Fe–O": 1.85, "Cu–O": 1.98, "Sr–O": 2.71}, "neighbours": {"Sr1": "12 O (6 at 2.71 and 6 at 2.72 Å) [SrO₁₂ cuboctahedron]", "Sr2": "12 O (6 at 2.72, 3 at 2.73 and 3 at 2.74 Å) [SrO₁₂ cuboctahedron]", "Cu": "6 O at 1.98 Å [CuO₆ octahedron]", "Fe": "6 O (3 at 1.85 and 3 at 1.94 Å) [FeO₆ octahedron]", "O1": "2 Fe at 1.94 Å (180° apart) and 4 Sr (2 at 2.72 and 2 at 2.74 Å)", "O2": "1 Fe at 1.85 Å, 1 Cu at 1.98 Å (Fe–O–Cu 178°) and 4 Sr (1 at 2.71, 2 at 2.72 and 1 at 2.73 Å)"}, "shortest_distances_of_other_pairs_Å": {"Sr–Fe": 3.3, "Sr–Cu": 3.33, "Sr–Sr": 3.83, "Cu–Fe": 3.84, "Fe–Fe": 3.88}, "lowest_mixture_of_other_formulas": [{"formula": "SrFeO3", "space_group": "Pm-3m", "share_of_atoms": 0.667, "formation_energy_eV_per_atom": -2.236, "structure_is_from": "the Materials Project"}, {"formula": "SrCu2O4", "space_group": "I4_1/a", "share_of_atoms": 0.233, "formation_energy_eV_per_atom": -1.443, "structure_is_by_analogy": true}, {"formula": "SrO2", "space_group": "C2/c", "share_of_atoms": 0.1, "formation_energy_eV_per_atom": -2.196, "structure_is_from": "OQMD"}], "energy_above_that_mixture_meV_per_atom": 57}, "notes_on_the_results": {"notes": ["Through its 12 O, Sr1 shares faces with 6 Sr, 2 Cu and 6 Fe, and corners with 12 Sr. Through its 12 O, Sr2 shares faces with 6 Sr, 3 Cu and 5 Fe, and corners with 12 Sr. Through its 6 O, Cu shares faces with 8 Sr, and corners with 6 Fe. Through its 6 O, Fe shares faces with 8 Sr, and corners with 3 Cu and 3 Fe (Fe–O–Fe 180°).", "The SrO₂ in the mixture lies 9 meV per atom below a measured form, which is in space group I4/mmm (COD 1010114).", "Against the structure on which the magnetic orders were first compared, the lowest one's relaxation strains the crystal by up to 1.8% and shifts atoms by up to 0.10 Å.", "Occupations of the d shells' natural orbitals, out of 1 for each spin, with U = 3 eV on Cu and 2.5 eV on Fe: Cu, majority 0.99 × 3, 0.98 × 2 and minority 1.00 × 3, 0.61 × 2; Fe, majority 1.00 × 3, 0.81 × 2 and minority 0.35 × 2, 0.18 × 3.", "The electrons with a U may settle in several states, and this is the lowest that a search found in this cell.", "The crystal comes out as a metal with its U, which suits insulators: a U favours moments, and an order of charges or orbitals that would open a gap can be missed."]}, "run_times": {"relaxation_and_ground_state": ["The learned potential PET-OMat, first guess at the structure, which DFT may not use (15 atoms): 12 s on 4 vCPUs (AMD EPYC).", "r²SCAN+U single point, 19 runs (15 atoms): from 10 s (36 k-points, spin-polarised, light settings) to 56 s (72 k-points, spin-polarised) on 4 vCPUs (AMD EPYC), summing to 7.8 min.", "r²SCAN+U single point, 16 runs (spin-polarised): from 11 s (15 atoms, 144 k-points, light settings) to 48 s (30 atoms, 288 k-points) on 16 vCPUs (AMD EPYC), summing to 5.9 min.", "r²SCAN+U search for the lowest filling of the orbitals, 3 runs (15 atoms, 18 k-points, spin-polarised, light settings): 15 s to 2.3 min each on 4 vCPUs (AMD EPYC), summing to 4.7 min.", "r²SCAN+U relaxation, 8 runs (spin-polarised): from 42 s (15 atoms, 288 k-points, 7 steps) to 2.0 min (30 atoms, 288 k-points, 4 steps) on 16 vCPUs (AMD EPYC), summing to 8.5 min.", "r²SCAN+U single point (30 atoms, 72 k-points, spin-polarised, light settings): 2.3 min on 16 vCPUs (AMD EPYC).", "r²SCAN+U single point (15 atoms, 36 k-points, spin-polarised, light settings): 14 s on 4 vCPUs (AMD EPYC).", "r²SCAN+U relaxation (15 atoms, 576 k-points, spin-polarised, 4 steps): 3.8 min on 16 vCPUs (AMD EPYC).", "r²SCAN+U single point with band energies, 2 runs (15 atoms, 576 k-points, spin-polarised): 29 s (bands at 10 k-points) and 32 s (bands at 320 k-points) on 16 vCPUs (AMD EPYC).", "Together these used 6.6 vCPU-hours."]}}